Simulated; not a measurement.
{"formula": "CrSi", "space_group": "P2_13", "property": "surface energy and work function", "of": {"face": "(1 1 1)", "terminations": ["half a plane of Cr, with 3 Si at 0.72 Å beneath it as cut", "half a plane of Cr, with Si at 0.33 Å beneath it as cut"]}, "method": {"name": "r²SCAN on a slab", "program": "dft"}, "notes": ["The cut leaves half of one plane on each side, and a face that ends in a whole plane can have very different values.", "The cut breaks 33.7 Cr–Si (2.33 to 2.60 Å) and 16.2 Cr–Cr (2.80 to 2.87 Å) bonds per nm², for the two new faces together.", "The slab's two sides differ, so its energy and stress are their means, and any pair of numbers is in the order of the terminations.", "The slab is bare and stoichiometric. A learned potential (PET-OMat) chose its cut and starting positions, from which r²SCAN relaxed it, with its middle held.", "The remaining notes are on the crystal's structure and ground state.", "r²SCAN puts the magnetic metals Cr, Fe and Co too low in energy beside many of their compounds, so one that has been made can seem unstable, most of all where that element is among its competing phases.", "r²SCAN can give a metal moments that are too large, or that the real one lacks, and can choose the wrong order."], "caution": "Some of these results are doubtful; see the notes after them.", "structure": {"cell": {"a": 4.621}, "sites": [["Cr", "4a", 0.1114, 0.1114, 0.1114], ["Si", "4a", 0.4039, 0.4039, 0.4039]], "relaxed_in": "r²SCAN", "starting_structure": "a measured one from the Crystallography Open Database", "slab": {"atoms": 64, "thickness_A": 10.6, "surface_cell": {"a": 6.56, "b": 11.3, "gamma": 90.5}}}, "values": {"mean_surface_energy_J_per_m2": null, "work_function_eV": null}, "ground_state": {"method": "r²SCAN", "program": "dft", "energy_above_hull_meV_per_atom": 70, "magnetic_order": "ferrimagnetic", "kind_of_order_is_decided_in_this_method": false}, "notes_on_the_results": {"notes": ["The slab, or the cell that it's set against, may not have kept the crystal's state of spins and orbitals. So its figures are unreliable, and none is given as a value.", "The remaining notes are on the crystal's structure and ground state.", "The magnetic order is undecided, since the lowest states are too close to rank with confidence.", "In its magnetic order, a distortion strains the crystal by up to 0.7% and shifts atoms by up to 0.05 Å, which is averaged out in the structure that is given."], "on_the_method": {"known_error": "None applies, since it gives no value."}}, "run_times": {"this_property": ["The learned potential PET-OMat, first guess at the structure, which DFT may not use (8 atoms): 9 s on 4 vCPUs (Intel Xeon).", "The learned potential PET-OMat, screening and relaxations of candidate slabs, 3 runs (at most 96 atoms): from 58 s (1 face) to 3.1 min (8 faces) on 16 vCPUs (AMD EPYC), summing to 6.5 min.", "r²SCAN relaxation in a fixed cell, 6 runs (spin-polarised, cell with vacuum): from 9.5 min (24 atoms, 64 k-points, 7 steps) to 2.2 h (64 atoms, 24 k-points, 16 steps) on 16 vCPUs, summing to 5.7 h.", "r²SCAN single point, 11 runs (spin-polarised): from 3.9 min (8 atoms, 2,160 k-points) to 72 min (64 atoms, 49 k-points, cell with vacuum) on 16 vCPUs, summing to 3.4 h.", "Together these used 149 vCPU-hours.", "These runs were for 6 cuts of its faces together."]}}